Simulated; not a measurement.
{"formula": "Sr2MgNi3As4", "space_group": "P-4m2", "property": "optical response and colour of a metal", "method": {"name": "r²SCAN", "program": "dft", "known_error": "In our tests on 21 metals, its reflectance near 633 nm missed the measured one by 4 percentage points in the median, but by 19 to 28 in copper, TiN and AuAl₂, and in an earlier test by 38 in VN."}, "notes": ["The spectrum is that of independent particles, without local fields or spin–orbit coupling. The free electrons' damping isn't calculated, but taken as 0.1 eV. The transitions between bands are smeared by 0.1 eV, and their lifetimes, which would smooth peaks and dips, are left out.", "A reflectance is a flat surface's at normal incidence, and the colour is that of its mirror reflection in daylight. They and ε are means over polarisations. The film is free-standing and has that mean ε, and the sunlight is AM1.5G. The sphere is far smaller than the wavelength, and a value for a range is a mean over photon energy. The dip is the lowest clear local minimum from 390 to 750 nm, and its place is only rough.", "The lowest plasmon is taken as the first energy at which ε₁ rises through zero with an ε₂ under 2, or under 5 if that zero is sharp. The strongest peak of energy loss can lie far higher. Over 8 eV ε₁ often grazes zero, so the plasmon can be many eV wide, and another zero could have counted. Its energy hasn't been tested against measurement."], "structure": {"cell": {"a": 4.266, "c": 10.111}, "sites": [["Sr", "2g", 0, 0.5, 0.2633], ["Mg", "1a", 0, 0, 0], ["Ni", "1b", 0.5, 0.5, 0], ["Ni", "2g", 0, 0.5, 0.6087], ["As", "1c", 0.5, 0.5, 0.5], ["As", "1d", 0, 0, 0.5], ["As", "2g", 0, 0.5, 0.8533]], "relaxed_in": "r²SCAN", "starting_structure": "a calculated one from the Alexandria database"}, "values": {"unscreened_plasma_energy_of_free_electrons_eV": 3.39, "least_unscreened_plasma_energy_over_polarisations_eV": 2.18, "polarisation_of_plasmon_and_onset": "across c", "lowest_plasmon_eV": 15.1, "interband_onset_eV": null, "reflectance_percent": {"450 nm": 33, "550 nm": 22, "633 nm": 31, "650 nm": 35}, "permittivity_at_633_nm": {"ε1": 0.54, "ε2": 4.4}, "dip_in_reflectance": {"wavelength_nm": 560, "reflectance_percent": 21}, "interband_ε2": {"0.5 eV": 57, "0.75 eV": 45, "1 eV": 20, "1.25 eV": 12, "1.5 eV": 9.0, "2 eV": 4.1, "3 eV": 10, "5 eV": 7.7}, "colour_CIELAB": {"L*": 57, "a*": 10, "b*": -13, "C*": 16}, "sunlight_absorbed_by_an_opaque_piece_percent": 50, "daylight_through_a_10_nm_film_percent": 62, "width_of_hyperbolic_range_eV": 0.0, "absorption_of_a_small_sphere_in_water_um2_per_um3": {"400 to 700 nm": 18, "700 to 1350 nm": 12}, "mean_interband_ε2_from_800_to_2500_nm": 26}, "ground_state": {"method": "r²SCAN", "program": "dft", "energy_above_hull_meV_per_atom": 80, "magnetic_order": "none"}, "notes_on_the_results": {"notes": ["The free electrons' plasma energy is 3.39 eV (3.9 across c and 2.2 along c). The plasmon is given for light polarised across c, where the crystal conducts best. That polarisation's ε₁ first rises through zero at 2.03 eV, but with an ε₂ of 4.1 that is too damped to count as a plasmon. With such a loss a zero counts only if its width is under a fifth of its energy, and this one's width is 0.59 eV. The lowest zero that is sharp, or has little loss, is the plasmon at 15.10 eV.", "Up to 8 eV, the mean ε₂ of the transitions between bands has local peaks of 11 at 4.3 eV and 9.9 at 5.5 eV. For light polarised across c, the ε₂ of the transitions between bands is already over 1 at 0.3 eV, the lowest energy that is looked at, so no onset is given. A clear window, in which it stays under 1 just above the plasmon, is looked for only where the plasmon lies under 5 eV.", "At 633 nm, by axis, ε is −1.1 + 4.4i across c and 3.8 + 4.3i along c. Depending on the polarisation, it reflects 36% across c and 21% along c, a contrast of 14 points by the unrounded values.", "Between 0.5 and 5 eV, a small sphere of it in water absorbs with its most prominent peak at 1.86 eV, where its cross-section for each volume is 32 μm² per μm³ and ε is −2.7 + 4.9i for the polarisation that absorbs most. By 5 eV that cross-section has risen further, to 47. The sphere's plasmon needs ε₁ near −3.5 and a small ε₂.", "From 5.40 eV to 5.78 eV, ε₁ is negative for one polarisation and positive for another, and that is the widest of several such stretches. But to count as hyperbolic it has to be larger in size than ε₂ in both, and no such range is 0.05 eV wide. Within that stretch it comes nearest at 5.63 eV, where ε is −1.5 + 9.2i across c and 1.9 + 11i along c."]}, "run_times": {"this_property": ["r²SCAN single point with independent-particle optics (10 atoms, 294 k-points, 147-point k-mesh for the optics, 152 bands, k·p interpolation between the k-points): 1.8 min on 4 vCPUs (AMD EPYC)."]}}